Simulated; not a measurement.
{"material": "amorphous SiO₂/largely crystalline HfO₂ with an oxide layer of 50% Sc and 50% Y", "family": "dipole layers between amorphous silica and largely crystalline hafnia", "design": {"dopant": "Y", "codopant": "Sc", "share": 50}, "added_cations_1e14_per_cm2": {"Sc": 3.63, "Y": 3.63}, "method": "Learned potentials made this structure. NEP89 quenched the two films, and PET-MAD relaxed them, and then, with every mass set to 25 u, melted the middle of the stack at 5000 K, held it at 3200 K for 4.5 ps, cooled it to 1400 K in 9 ps and then to 100 K, and relaxed it. r²SCAN at 500 eV (PAW, Γ point, dipole correction) then relaxed it for up to 12 steps, towards 0.12 eV/Å. Atoms tagged 0 stayed where the potentials put them, and those tagged 2 moved as one body. The undoped stacks' and crystalline oxides' values were calculated beforehand in the DFT code, with the same PAW files. A threshold shift is the vacuum step of a blank, which is the same stack with a layer of HfO₂, less this stack's.", "check_against_measurements": "This method missed its check: for six elements, differences between mean shifts were 0.32 V off, where 0.25 was allowed and predicting no change gives 0.44. That supports a large change's direction, and not its size. The other quantities are unchecked. Measured with Sc alone, in other stacks: −0.05 V for a whole film of its oxide, with fixed charge taken out (Adachi et al., ECS Transactions 11(4), 157, 2007). Measured with Y alone, in other stacks: −0.14 V for 0.1 nm of its oxide, and −0.22 V for 0.7 nm (Zheng et al., IEEE Transactions on Electron Devices, 2022).", "limits": "There is no silicon channel, gate metal or fixed charge, and the layer was put at the interface by hand. The potentials have no explicit long-range electrostatics. PET-MAD's energies favour large dipoles more than r²SCAN's do, so it probably exaggerates differences between layers. The slab's free faces can set its gap. The melt's height is fixed by an assumed volume for each oxide, which the added thickness mostly repeats.", "note": "This is one small glass. Its step scatters from glass to glass by 0.6 to 1.2 V, depending on the layer, so only the mean of many is a prediction. A state's shares are as the DFT code divides it among the atoms, and another division would give other shares.", "zero_of_the_shifts": "The blank only adds HfO₂ to HfO₂, which should shift nothing, yet its vacuum step lies 0.26 ± 0.05 V from that of the stack with no layer, for an unknown cause. So the zero of these shifts is unsure by about that much, and those from the blank were mostly more negative than the measured ones.", "threshold_shift_of_all_cells_V": {"mean": -0.287, "standard_error": 0.081, "cells": 128, "mean_from_the_stack_with_no_layer": -0.023}, "r2SCAN": {"vacuum_step_hafnia_less_silica_eV": -0.951, "slab_gap_eV": 4.034, "highest_filled_state_shares": {"O": 0.94, "Si": 0.0, "Hf": 0.04, "Sc": 0.02, "Y": 0.0}, "lowest_empty_state_shares": {"O": 0.4, "Si": 0.0, "Hf": 0.57, "Sc": 0.02, "Y": 0.01}, "threshold_shift_V": -0.657, "largest_force_left_eV_per_angstrom": 0.112, "dopants": {"Sc": {"effective_coordination_number": 4.5, "oxygen_bond_angstrom": 2.063, "share_of_its_oxygens_on_Si": 0.3, "share_of_its_oxygens_on_Hf": 0.8}, "Y": {"effective_coordination_number": 4.94, "oxygen_bond_angstrom": 2.254, "share_of_its_oxygens_on_Si": 0.35, "share_of_its_oxygens_on_Hf": 0.59}}, "Si_O_Si_bridges": 44, "oxygens_on_one_Si": 8, "O_O_bonds": 0}, "structure_from_the_learned_potentials": {"cell_angstrom": [10.5, 10.5, 29.0], "elements": "O O O Si O Si O Si O O O Si Si O Si O Si O O Si O O O Si Si O O O Si Si O Si O Si O Si O Si O Si O O Si O Si O O O O Si O O O O O O O O O O Si O Si O Si O O O O O Si O Hf Hf O Hf O O O O O O Hf O Hf Hf O Hf O Hf O O O O O Hf Hf Hf O O Hf O Hf O O O O Hf Hf O O O Hf O O O Hf O O Hf O O O Hf O O O O O O Hf O Hf O O O Hf O O Hf O O Hf O O Sc Sc Sc O O Y Sc O O O Y O Y O O O O O Y", "tags": "11101001101000111110100100000011100101010110010010110101001111001000111022211212212212111122111211121212112121212212112221222121211121221212122111111111111111111111", "positions_angstrom": [[2.598, 5.601, 9.901], [4.128, 1.847, 11.849], [4.735, 0.17, 9.911], [3.048, 6.274, 8.531], [5.655, 6.862, 10.514], [3.704, 4.766, 6.066], [3.866, 1.414, 7.576], [4.646, 0.377, 11.512], [1.707, 0.992, 12.235], [5.513, 8.206, 5.451], [6.762, 5.52, 12.371], [8.765, 9.824, 6.384], [5.03, 0.634, 8.393], [2.208, 0.648, 5.627], [1.945, 9.936, 11.847], [8.133, 9.756, 11.408], [5.758, 7.574, 9.051], [9.698, 9.47, 9.435], [8.752, 1.812, 9.788], [8.962, 6.721, 6.575], [5.163, 7.209, 13.288], [8.94, 5.704, 7.855], [10.147, 10.12, 5.539], [2.638, 5.116, 11.434], [7.987, 1.631, 8.37], [7.657, 6.452, 5.604], [0.04, 3.918, 9.012], [5.44, 9.821, 7.502], [5.764, 9.775, 5.895], [8.961, 4.293, 8.651], [3.594, 9.735, 12.09], [8.484, 8.705, 10.227], [0.722, 1.286, 9.386], [3.611, 1.467, 5.976], [2.461, 5.691, 5.463], [5.374, 6.277, 11.977], [8.666, 0.412, 7.574], [9.068, 2.452, 12.778], [1.766, 6.825, 7.71], [0.63, 10.155, 9.163], [6.324, 6.992, 7.648], [8.179, 4.638, 10.078], [2.689, 2.29, 12.525], [6.371, 1.542, 8.443], [6.106, 6.777, 6.043], [0.493, 0.691, 16.096], [8.414, 3.063, 7.721], [5.112, 5.533, 5.64], [0.993, 9.005, 12.759], [1.471, 6.856, 6.101], [7.048, 8.578, 9.404], [1.677, 9.587, 10.282], [4.819, 0.511, 5.299], [2.217, 3.558, 11.633], [8.879, 8.308, 6.98], [4.181, 5.2, 11.947], [3.632, 4.993, 7.686], [3.628, 3.132, 5.653], [1.663, 6.087, 12.213], [10.208, 2.613, 11.603], [7.55, 10.27, 12.779], [9.114, 7.4, 10.892], [1.202, 9.896, 6.046], [1.726, 8.403, 5.566], [8.043, 4.752, 11.707], [1.096, 9.805, 7.65], [4.09, 7.516, 8.729], [7.354, 10.024, 5.567], [9.319, 5.3, 12.588], [7.768, 3.231, 12.226], [10.278, 2.46, 9.972], [10.402, 6.494, 5.833], [4.127, 9.423, 23.267], [9.383, 9.418, 23.279], [5.273, 0.67, 23.701], [3.366, 9.614, 19.58], [1.895, 2.421, 17.85], [0.347, 2.418, 21.882], [5.816, 7.783, 15.957], [5.599, 5.922, 21.882], [5.269, 4.173, 23.696], [4.772, 9.585, 17.999], [4.123, 5.92, 23.266], [8.129, 2.419, 21.696], [6.107, 0.719, 17.415], [1.464, 0.67, 22.164], [6.93, 4.134, 20.079], [9.659, 5.24, 14.716], [9.388, 4.372, 19.316], [8.025, 5.866, 19.599], [0.35, 9.42, 21.884], [8.124, 5.922, 21.695], [1.954, 9.445, 17.955], [7.966, 0.595, 16.389], [5.287, 0.529, 15.645], [1.459, 7.669, 22.16], [5.469, 4.209, 17.778], [0.771, 0.642, 18.22], [4.375, 0.759, 19.903], [2.833, 0.675, 23.639], [0.544, 7.884, 18.391], [0.026, 7.665, 23.694], [3.021, 5.927, 19.477], [5.269, 7.671, 23.697], [10.189, 4.2, 16.399], [7.398, 0.669, 19.796], [8.087, 0.671, 23.657], [5.524, 7.661, 18.157], [4.124, 2.42, 23.269], [1.763, 0.689, 19.985], [2.872, 5.917, 21.677], [4.204, 4.202, 19.43], [1.46, 4.168, 22.162], [2.878, 9.431, 21.679], [9.323, 7.377, 19.274], [5.604, 9.423, 21.887], [8.163, 2.586, 19.499], [4.574, 2.231, 17.565], [2.83, 4.172, 23.635], [9.381, 2.416, 23.278], [0.344, 5.917, 21.878], [6.872, 7.662, 20.04], [8.084, 7.671, 23.652], [6.715, 4.171, 22.178], [0.026, 4.167, 23.696], [5.42, 4.52, 15.838], [2.877, 2.418, 21.678], [10.012, 9.794, 19.008], [2.83, 7.672, 23.629], [9.779, 2.097, 18.246], [8.212, 9.266, 19.601], [10.17, 8.321, 16.602], [9.378, 5.916, 23.278], [7.222, 9.072, 17.88], [8.083, 4.17, 23.652], [8.133, 9.428, 21.696], [0.575, 4.037, 18.238], [0.03, 0.668, 23.699], [1.682, 7.684, 20.061], [6.719, 0.672, 22.181], [1.366, 5.976, 18.076], [5.603, 2.421, 21.888], [6.714, 7.672, 22.179], [1.678, 4.199, 19.992], [4.191, 7.708, 19.718], [0.042, 7.085, 12.298], [9.36, 1.936, 16.077], [3.306, 2.38, 19.577], [2.954, 9.828, 15.041], [4.251, 6.086, 17.804], [3.218, 1.45, 15.875], [6.074, 6.048, 14.904], [0.108, 6.938, 14.343], [7.414, 9.242, 14.001], [9.522, 3.07, 14.218], [0.988, 9.127, 15.03], [6.835, 5.903, 18.011], [8.073, 8.546, 15.957], [7.037, 2.702, 17.865], [5.944, 0.101, 12.464], [8.04, 6.196, 15.222], [2.816, 2.516, 14.097], [8.553, 0.969, 13.218], [4.936, 9.225, 14.394]]}, "structure_after_r2SCAN": {"cell_angstrom": [10.5, 10.5, 29.0], "elements": "O O O Si O Si O Si O O O Si Si O Si O Si O O Si O O O Si Si O O O Si Si O Si O Si O Si O Si O Si O O Si O Si O O O O Si O O O O O O O O O O Si O Si O Si O O O O O Si O Hf Hf O Hf O O O O O O Hf O Hf Hf O Hf O Hf O O O O O Hf Hf Hf O O Hf O Hf O O O O Hf Hf O O O Hf O O O Hf O O Hf O O O Hf O O O O O O Hf O Hf O O O Hf O O Hf O O Hf O O Sc Sc Sc O O Y Sc O O O Y O Y O O O O O Y", "tags": "11101001101000111110100100000011100101010110010010110101001111001000111022211212212212111122111211121212112121212212112221222121211121221212122111111111111111111111", "positions_angstrom": [[2.542, 5.65, 9.901], [4.148, 1.777, 11.855], [4.713, 0.138, 9.879], [3.048, 6.274, 8.531], [5.692, 6.711, 10.432], [3.704, 4.766, 6.066], [3.866, 1.414, 7.576], [4.661, 0.322, 11.474], [1.722, 0.898, 12.154], [5.513, 8.206, 5.451], [6.721, 5.417, 12.355], [8.765, 9.824, 6.384], [5.03, 0.634, 8.393], [2.208, 0.648, 5.627], [1.992, 9.851, 11.768], [8.224, 9.707, 11.371], [5.755, 7.546, 9.046], [9.708, 9.435, 9.392], [8.76, 1.801, 9.781], [8.962, 6.721, 6.575], [5.081, 7.124, 13.151], [8.94, 5.704, 7.855], [10.147, 10.12, 5.539], [2.619, 5.003, 11.378], [7.987, 1.631, 8.37], [7.657, 6.452, 5.604], [0.04, 3.918, 9.012], [5.44, 9.821, 7.502], [5.764, 9.775, 5.895], [8.961, 4.293, 8.651], [3.631, 9.65, 12.02], [8.501, 8.657, 10.179], [0.723, 1.265, 9.371], [3.611, 1.467, 5.976], [2.461, 5.691, 5.463], [5.342, 6.158, 11.887], [8.666, 0.412, 7.574], [9.036, 2.386, 12.709], [1.766, 6.825, 7.71], [0.631, 10.137, 9.15], [6.324, 6.992, 7.648], [8.126, 4.612, 10.035], [2.668, 2.224, 12.418], [6.371, 1.542, 8.443], [6.106, 6.777, 6.043], [0.414, 0.629, 15.882], [8.414, 3.063, 7.721], [5.112, 5.533, 5.64], [1.055, 8.886, 12.647], [1.471, 6.856, 6.101], [7.015, 8.57, 9.433], [1.718, 9.536, 10.203], [4.819, 0.511, 5.299], [2.222, 3.426, 11.416], [8.879, 8.308, 6.98], [4.178, 5.053, 11.833], [3.632, 4.993, 7.686], [3.628, 3.132, 5.653], [1.647, 5.874, 12.275], [10.218, 2.567, 11.587], [7.565, 10.2, 12.709], [9.115, 7.325, 10.792], [1.202, 9.896, 6.046], [1.726, 8.403, 5.566], [8.0, 4.674, 11.655], [1.096, 9.805, 7.65], [4.09, 7.516, 8.729], [7.354, 10.024, 5.567], [9.296, 5.223, 12.476], [7.734, 3.138, 12.13], [10.291, 2.444, 9.955], [10.402, 6.494, 5.833], [4.148, 9.351, 22.999], [9.405, 9.346, 23.011], [5.295, 0.598, 23.433], [3.366, 9.511, 19.319], [1.948, 2.33, 17.587], [0.368, 2.346, 21.614], [5.793, 7.666, 15.762], [5.62, 5.85, 21.614], [5.291, 4.1, 23.428], [4.775, 9.484, 17.743], [4.144, 5.847, 22.998], [8.151, 2.346, 21.428], [6.161, 0.613, 17.223], [1.486, 0.598, 21.896], [6.932, 4.056, 19.783], [9.641, 5.196, 14.576], [9.421, 4.296, 19.098], [8.058, 5.792, 19.342], [0.371, 9.347, 21.616], [8.146, 5.849, 21.427], [1.959, 9.357, 17.657], [7.97, 0.464, 16.207], [5.329, 0.474, 15.453], [1.48, 7.596, 21.892], [5.529, 4.121, 17.6], [0.792, 0.555, 17.959], [4.399, 0.637, 19.67], [2.854, 0.602, 23.372], [0.565, 7.792, 18.152], [0.048, 7.592, 23.426], [3.046, 5.842, 19.227], [5.29, 7.598, 23.429], [10.194, 4.216, 16.246], [7.414, 0.598, 19.478], [8.109, 0.598, 23.389], [5.541, 7.572, 17.936], [4.145, 2.347, 23.001], [1.792, 0.611, 19.718], [2.894, 5.844, 21.409], [4.227, 4.125, 19.212], [1.482, 4.096, 21.894], [2.899, 9.358, 21.411], [9.341, 7.302, 19.021], [5.626, 9.35, 21.619], [8.196, 2.523, 19.237], [4.661, 2.15, 17.425], [2.851, 4.099, 23.367], [9.402, 2.343, 23.011], [0.366, 5.845, 21.611], [6.893, 7.576, 19.785], [8.105, 7.598, 23.384], [6.736, 4.098, 21.91], [0.048, 4.094, 23.428], [5.413, 4.364, 15.654], [2.898, 2.345, 21.41], [10.034, 9.727, 18.773], [2.852, 7.6, 23.361], [9.835, 2.033, 18.045], [8.236, 9.188, 19.34], [10.179, 8.245, 16.405], [9.4, 5.844, 23.01], [7.233, 8.966, 17.64], [8.104, 4.097, 23.384], [8.155, 9.355, 21.428], [0.61, 3.942, 18.019], [0.052, 0.595, 23.431], [1.717, 7.644, 19.804], [6.74, 0.599, 21.913], [1.398, 5.898, 17.848], [5.625, 2.348, 21.62], [6.735, 7.599, 21.911], [1.707, 4.118, 19.748], [4.21, 7.618, 19.486], [0.069, 6.996, 12.181], [9.264, 1.872, 15.936], [3.348, 2.276, 19.329], [2.967, 9.863, 14.862], [4.281, 5.988, 17.573], [3.302, 1.448, 15.7], [6.019, 5.914, 14.736], [-0.019, 6.949, 14.181], [7.396, 9.124, 13.872], [9.454, 3.038, 14.136], [0.997, 9.147, 14.9], [6.881, 5.834, 17.749], [8.094, 8.329, 15.752], [7.161, 2.645, 17.55], [5.987, 0.04, 12.356], [7.99, 6.074, 15.066], [2.728, 2.546, 13.971], [8.547, 0.905, 13.178], [4.924, 9.14, 14.281]]}, "run_times": ["melt and quench of 2 cells with the learned potential PET-MAD, 64 runs (164 atoms): 2,066 to 5,312 s each on 4 vCPUs (AMD EPYC, Intel Xeon).", "r²SCAN relaxation, 128 runs (164 atoms): 88 to 698 s each on 16 vCPUs (AMD EPYC, Intel Xeon).", "HSE06 single point, 4 runs (164 atoms): 453 to 908 s each on 16 vCPUs (AMD EPYC, Intel Xeon)."]}